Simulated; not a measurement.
{"formula": "TiPt7Si2", "space_group": "I4/mmm", "property": "optical response and colour of a metal", "method": {"name": "r²SCAN", "program": "dft", "known_error": "In our tests on 21 metals, its reflectance near 633 nm missed the measured one by 4 percentage points in the median, but by 19 to 28 in copper, TiN and AuAl₂, and in an earlier test by 38 in VN."}, "notes": ["The spectrum is that of independent particles, without local fields or spin–orbit coupling. The free electrons' damping isn't calculated, but taken as 0.1 eV. The transitions between bands are smeared by 0.1 eV, and their lifetimes, which would smooth peaks and dips, are left out.", "A reflectance is a flat surface's at normal incidence, and the colour is that of its mirror reflection in daylight. They and ε are means over polarisations. The film is free-standing and has that mean ε, and the sunlight is AM1.5G. The sphere is far smaller than the wavelength, and a value for a range is a mean over photon energy.", "The lowest plasmon is taken as the first energy at which ε₁ rises through zero with an ε₂ under 2, or under 5 if that zero is sharp. The strongest peak of energy loss can lie far higher. Over 8 eV ε₁ often grazes zero, so the plasmon can be many eV wide, and another zero could have counted. Its energy hasn't been tested against measurement."], "values": {"unscreened_plasma_energy_of_free_electrons_eV": 4.16, "least_unscreened_plasma_energy_over_polarisations_eV": 3.45, "polarisation_of_plasmon_and_onset": "across c", "lowest_plasmon_eV": 18.01, "interband_onset_eV": null, "reflectance_percent": {"450 nm": 57, "550 nm": 59, "633 nm": 60, "650 nm": 60}, "permittivity_at_633_nm": {"ε1": 6.2, "ε2": 36}, "interband_ε2": {"0.5 eV": 24, "0.75 eV": 29, "1 eV": 28, "1.25 eV": 27, "1.5 eV": 35, "2 eV": 36, "3 eV": 20, "5 eV": 7.8}, "colour_CIELAB": {"L*": 82, "a*": 0, "b*": 2, "C*": 2}, "sunlight_absorbed_by_an_opaque_piece_percent": 41, "daylight_through_a_10_nm_film_percent": 14, "width_of_hyperbolic_range_eV": 0.0, "absorption_of_a_small_sphere_in_water_um2_per_um3": {"400 to 700 nm": 10, "700 to 1350 nm": 3.4}, "mean_interband_ε2_from_800_to_2500_nm": 29}, "structure": {"cell": {"a": 3.956, "c": 19.527}, "sites": [["Ti", "2a", 0, 0, 0], ["Pt", "2b", 0, 0, 0.5], ["Pt", "4d", 0, 0.5, 0.25], ["Pt", "8g", 0, 0.5, 0.1006], ["Si", "4e", 0, 0, 0.3253]], "relaxed_in": "r²SCAN", "starting_structure": "a guess, made by putting other elements into another crystal's structure, and relaxing or resizing it with learned potentials"}, "ground_state": {"method": "r²SCAN", "program": "dft", "energy_above_hull_meV_per_atom": 9, "magnetic_order": "none"}, "notes_on_the_results": {"notes": ["The free electrons' plasma energy is 4.16 eV (4.5 across c and 3.5 along c). The plasmon is given for light polarised across c, where the crystal conducts best. That polarisation's ε₁ first rises through zero at 0.69 eV, but with an ε₂ of 32 that is too damped to count as a plasmon. The lowest zero that is sharp, or has little loss, is the plasmon at 18.01 eV.", "Up to 8 eV, the mean ε₂ of the transitions between bands has a local peak of 37 at 1.6 eV. For light polarised across c, the ε₂ of the transitions between bands is already over 1 at 0.3 eV, the lowest energy that is looked at, so no onset is given. A clear window, in which it stays under 1 just above the plasmon, is looked for only where the plasmon lies under 5 eV.", "At 633 nm, by axis, ε is 11 + 32i across c and −4.2 + 44i along c. Depending on the polarisation, it reflects 57% across c and 67% along c, a contrast of 10 points.", "The absorption of a small sphere of it in water has no strong, clear peak between 0.5 and 5 eV, but rises to 67 μm² per μm³ by 5 eV. The sphere's plasmon needs ε₁ near −3.5 and a small ε₂.", "From 1.88 eV to 2.51 eV, ε₁ is negative for one polarisation and positive for another, and that is the widest of several such stretches. But to count as hyperbolic it has to be larger in size than ε₂ in both, and no such range is 0.05 eV wide. Within that stretch it comes nearest at 2.08 eV, where ε is 4.9 + 32i across c and −5.7 + 37i along c."]}, "run_times": {"this_property": ["r²SCAN single point with independent-particle optics (10 atoms, 512 k-points, 161 bands, k·p interpolation between the k-points): 3.2 min on 4 vCPUs (AMD EPYC)."]}}